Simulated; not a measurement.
{"capacitor": "A film of wurtzite AlN (0001), 16 cation planes thick, at the polar bulk's lattice, between Pt(111) electrodes", "model": "It's a periodic stack at 0 K, which starts as one domain with abrupt, coherent interfaces, though the search may move their outermost anions. One slab of the electrode joins the film's top to the next image's bottom, which shorts the capacitor. The cell's area is 25.0 Å², each plane has 3 of the film's cations, and the electrodes are strained onto it. Unless a change is named, the film starts stoichiometric, in whole bilayers. Polarisation is counted from the flat, layered form's, so it points to the metal-polar face.", "method": "Plane-wave PAW DFT in VASP 6.6.1 at 520 eV, with 6 irreducible k-points, Gaussian smearing of 0.15 eV and no spin. For each face the learned potential PET-MAD proposed structures, from a basin-hopping search of the registry and the outermost atoms' places, at one orientation of the electrode. Where it found several low ones, they were ranked by three DFT steps each, in a film of 6 cation planes whose middle was held as in the bulk. The whole stack's atoms and its third cell vector were then relaxed in r²SCAN+rVV10, with PET-MAD proposing the steps. Every other method is a single point on that structure. A barrier is the distance from the Fermi level to the film's band edge, extrapolated to its outermost cations along the straight line of the electrostatic potential at its middle's atoms, whose slope is the field. In a polar (001) fluorite that line is fitted with a tail from each face, which falls to 31% a plane, so its field is the one that the middle would have without the faces' distortions. r²SCAN+rVV10's edges are those of a crystal that repeats the film's middle, on a Γ-centred mesh and without spin–orbit coupling. Each other method's edges are those, moved by its difference from r²SCAN+rVV10 in the bulk. r²SCAN+rVV10, PBEsol, LDA and RPBE, whose gaps are too small, are each self-consistent in the whole stack, as is TASK, whose gap is wider. The values with HSE06's edges keep r²SCAN+rVV10's potential and Fermi level in the stack. The polarisation is the Berry phase of the crystal that repeats the middle, and the displacement field adds the electrons' response to the film's field, by PBEsol's optical permittivity. A layer's offset is null where it lacks a fifth or more of the bulk's anions. A contact is a pair within 1.2 times the sum of its covalent radii, and isn't a bond where anions lie between two metals.", "known_errors": "These ideal interfaces miss our marks against measured ones, which are rough, oxidised and full of defects. Our 52 barriers with HSE06's edges are a mean of 0.6 eV (28%) off, counting three that we couldn't calculate as wholly wrong, and their changes between electrodes 0.47 eV (94%), with 71% of signs right. In GaN the Fermi level always came out too near the valence band, by up to 1.2 eV. In our own tests, HSE06 in the whole stack differed from its edges alone by a mean of 0.15 eV, and by up to 0.7 (25%). An electrode twice as thick moved two stacks' barriers by up to 0.07 eV (3%), and Quantum ESPRESSO matched VASP's PBEsol barriers to a mean of 0.01 eV (under 1%). The barriers' changes on switching also miss our mark. Eight are a mean of 0.7 eV (130%) from measured ones, which is worse than guessing no change. SrRuO₃'s screening length on BaTiO₃ is 2.1 and 3.4 times two measured ones. An electrode twice as thick moved two stacks' changes by 0.05 eV (14 and 10%). Faces of nearly the same energy can have very different barriers, and the search can miss a lower one. Between HfO₂, Hf₀.₅Zr₀.₅O₂ and ZrO₂ on one electrode, beyond the usual shift between those films, 30% of the barriers differed by over 0.25 eV (14% of their mean), and the worst by 2.5 eV, which can reverse the change on switching. So such a difference may come from the face that was found, and not from the film or electrode.", "numerical_checks": "The relaxation took 4 DFT points, and left a largest force of 0.021 eV/Å. A single point with spin ended with no moment over 0.05 µB. A finer k-mesh moves PBEsol's barriers by up to 0.028 eV (0.7% of its gap), and the voltage across the film from -0.017 to 0.011 V.", "doubts": ["Some of these results are doubtful; see the notes after them."], "the_film's_bulk": {"lattice": "stress-free", "atoms_in_its_cell": 4, "that_cell's_r²SCAN+rVV10_edges_A": [3.101, 3.101, 4.968], "angles_deg": [90.0, 90.0, 120.0], "gaps_eV": {"r²SCAN+rVV10": 4.93, "PBEsol": 4.22, "LDA": 4.32, "RPBE": 4.34, "TASK": 6.01, "HSE06": 5.67}, "the_polar_phase's_r²SCAN+rVV10_polarisation_across_the_film_uC_per_cm2": 135.2, "its_PBEsol_optical_permittivity": 4.7}, "the_electrodes": {"crystal": "fcc Pt", "face": "Pt(111)", "r²SCAN+rVV10_bulk_a_b_c_A": [3.935, 3.935, 3.935], "principal_strains_to_fit_the_film_percent": [-3.5, -3.5], "atomic_planes": 5, "atoms_in_its_first_plane": {"Pt": 4}}, "on_switching": {"about": "The downward state is the upward one inverted. Each polarity has its own lowest interfaces, so these include any change in their bonding or registry, which a real electrode may not follow. The effective screening length is ε₀ times the barrier's change over the displacement field's, and is negative where that bonding outweighs the imperfect screening.", "either_electrode": {"electron_barrier_with_the_polarisation_pointing_away_less_towards_it_eV": {"r²SCAN+rVV10": 0.0, "PBEsol": 0.02, "LDA": 0.05, "RPBE": 0.01, "TASK": -0.01, "the_methods_agree_in_sign": "too close to tell", "PBEsol_on_a_finer_k-mesh": -0.01}, "r²SCAN+rVV10_effective_screening_length_A": 0.0}}, "polarised_upwards": {"outcome": "It stays polar, with 100% of the bulk's polarisation across its middle.", "between_the_outermost_cation_planes_A": 37.32, "barriers_at_the_bottom_and_top_eV": {"HSE06's edges on r²SCAN+rVV10's line-up": {"for_electrons": [3.58, 3.58], "for_holes": [2.09, 2.09]}, "r²SCAN+rVV10": {"for_electrons": [3.49, 3.48], "for_holes": [1.44, 1.45]}, "PBEsol": {"for_electrons": [2.98, 2.96], "for_holes": [1.24, 1.26]}, "LDA": {"for_electrons": [3.09, 3.04], "for_holes": [1.23, 1.28]}, "RPBE": {"for_electrons": [3.04, 3.03], "for_holes": [1.3, 1.31]}, "TASK": {"for_electrons": [4.39, 4.4], "for_holes": [1.62, 1.61]}, "PBEsol_on_a_finer_k-mesh": {"for_electrons": [2.98, 2.99], "for_holes": [1.25, 1.23]}}, "upward_field_in_the_film_MV_per_cm": {"r²SCAN+rVV10": 0.0, "PBEsol": 0.0, "LDA": -0.1, "RPBE": 0.0, "TASK": 0.0}, "r²SCAN+rVV10_in_the_middle": {"upward_polarisation_of_its_structure_at_no_field_uC_per_cm2": 135.2, "upward_displacement_field_uC_per_cm2": 135.2, "strain_across_the_film_percent": 0.0}, "r²SCAN+rVV10_cation_planes_from_the_bottom": {"height_A": [0.0, 2.49, 4.98, 7.46, 9.95, 12.43, 14.92, 17.4, 19.88, 22.37, 24.85, 27.34, 29.82, 32.3, 34.79, 37.32], "cations'_offset_above_their_layer's_anions_A": [0.51, 0.59, 0.59, 0.59, 0.59, 0.59, 0.59, 0.59, 0.59, 0.59, 0.59, 0.59, 0.59, 0.59, 0.59, 0.63], "that_offset_in_the_bulk_A": [0.59, 0.59, 0.59, 0.59, 0.59, 0.59, 0.59, 0.59, 0.59, 0.59, 0.59, 0.59, 0.59, 0.59, 0.59, 0.59], "states_at_the_Fermi_level_per_eV_and_cation": [0.0066, 0.0013, 0.00014, 1.4e-05, 1.8e-06, 2.1e-07, 3e-08, 3.2e-08, 1.4e-07, 6.5e-07, 3.1e-06, 1.7e-05, 8.8e-05, 0.00051, 0.0049, 0.0096], "cations'_mean_Bader_charge_e": [2.4, 2.4, 2.4, 2.4, 2.4, 2.4, 2.4, 2.4, 2.4, 2.4, 2.4, 2.4, 2.4, 2.4, 2.4, 2.35]}, "r²SCAN+rVV10_interfaces": {"bottom": {"outermost_cations_to_the_electrode's_first_plane_A": 2.64, "that_plane's_buckling_A": 0.34, "outermost_non-metals'_heights_beyond_those_cations_A": {"N": [0.5, 0.5, 0.53]}, "contacts_from_the_film_to_the_electrode": [{"pair": "N–Pt", "per_nm2": 12.0, "shortest_and_mean_A": [2.16, 2.16]}, {"pair": "Al–Pt", "per_nm2": 28.0, "shortest_and_mean_A": [2.78, 3.0]}], "Bader_charge_of_the_electrode's_nearer_half_e_per_nm2": 1.26, "outermost_non-metals'_mean_Bader_charges_e": {"N": -1.94}, "search": "PET-MAD relaxed 192 structures, and DFT tried 2. In J/m² over the chosen one they had 0.00, 0.04 in r²SCAN+rVV10, roughly, and 0.00, 0.05 on PET-MAD."}, "top": {"outermost_cations_to_the_electrode's_first_plane_A": 2.36, "that_plane's_buckling_A": 0.1, "outermost_non-metals'_heights_beyond_those_cations_A": {"N": [-0.64, -0.63, -0.61]}, "contacts_from_the_film_to_the_electrode": [{"pair": "Al–Pt", "per_nm2": 24.0, "shortest_and_mean_A": [2.49, 2.73]}], "Bader_charge_of_the_electrode's_nearer_half_e_per_nm2": -6.87, "outermost_non-metals'_mean_Bader_charges_e": {"N": -2.36}, "search": "PET-MAD relaxed 192 structures, and DFT tried 2. In J/m² over the chosen one they had 0.00, 0.01 in r²SCAN+rVV10, roughly, and 0.00, 0.01 on PET-MAD."}}, "r²SCAN+rVV10_structure": {"formula": "N48Al48Pt20", "cell_A": [[0.0, 5.371, 0.0], [-4.651, 2.685, 0.0], [-1.419, 1.569, 52.037]], "only_these_atoms_are_printed": "those from 0.7 Å inside the outermost cations' planes to 3.7 Å outside", "atoms_x_y_z_A": "Pt -2.98 5.18 -2.89; Pt -0.77 1.10 -2.57; Pt -0.57 3.77 -2.55; Pt -3.01 2.61 -2.55; N -1.39 6.11 -0.53; N -3.00 3.33 -0.50; N -4.60 6.11 -0.50; Al -3.00 5.18 -0.11; Al -4.55 7.87 0.06; Al -1.45 2.50 0.06; N -2.99 5.19 36.67; N -4.54 7.87 36.68; N -1.44 2.49 36.71; Al -4.54 6.09 37.28; Al -2.99 3.41 37.33; Al -1.44 6.05 37.34; Pt -1.70 4.67 39.61; Pt -4.02 3.34 39.69; Pt -1.71 1.97 39.70; Pt -4.05 6.01 39.72"}}, "notes_on_the_results": {"doubts": ["In this stack, the bottom electrode's planes 1 and 2, counted from the film, slid over the next by up to 0.8 Å, out of its crystal's stacking.", "In this stack, the top electrode's plane 2, counted from the film, slid over the next by 0.7 Å, out of its crystal's stacking."]}, "run_times": ["r²SCAN+rVV10 relaxation of the film's bulk crystal in VASP (4 atoms): 126 s on 32 vCPUs (AMD EPYC).", "r²SCAN+rVV10, PBEsol, LDA, RPBE, TASK band edges of the film's bulk crystal in VASP (4 atoms): 22 s on 32 vCPUs (AMD EPYC).", "HSE06 band edges of the film's bulk crystal in VASP (4 atoms): 49 s on 32 vCPUs (AMD EPYC).", "r²SCAN+rVV10 Berry phases and PBEsol optical permittivity of the film's bulk crystal in VASP (4 atoms): 206 s on 32 vCPUs (Intel Xeon).", "r²SCAN+rVV10 relaxation of an electrode's bulk crystal in VASP (4 atoms): 309 s on 16 vCPUs (AMD EPYC).", "search for an interface's structure with the learned potential PET-MAD, 2 runs (44 atoms): 285 to 323 s each on 32 vCPUs (AMD EPYC).", "first relaxation of a capacitor with the learned potential PET-MAD, 4 runs (56 to 116 atoms): 11 to 18 s each on 8 vCPUs (AMD EPYC, Intel Xeon).", "r²SCAN+rVV10 relaxation of a capacitor in VASP, with steps from PET-MAD, 4 runs (56 to 116 atoms): 505 to 1,977 s each on 32 vCPUs (AMD EPYC, Intel Xeon).", "r²SCAN+rVV10 single point of a capacitor in VASP, with Bader charges by critic2 (116 atoms): 611 s on 32 vCPUs (Intel Xeon).", "PBEsol, LDA, RPBE single points of a capacitor in VASP (116 atoms): 710 s on 32 vCPUs (AMD EPYC).", "PBEsol single point of a capacitor in VASP (116 atoms): 713 s on 32 vCPUs (AMD EPYC).", "r²SCAN+rVV10 single point of a capacitor with spin in VASP (116 atoms): 1,459 s on 32 vCPUs (AMD EPYC).", "TASK single point of a capacitor in VASP (116 atoms): 732 s on 32 vCPUs (AMD EPYC).", "r²SCAN+rVV10 band edges and Berry phase of a crystal that repeats the film's middle in VASP (4 atoms): 43 s on 32 vCPUs (AMD EPYC)."]}